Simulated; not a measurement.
{"material": "amorphous Zr₃₇La₃₆Hf₂₇ oxynitride with 30% N", "nominal_atomic_percent": {"Hf": 10.45, "La": 13.94, "N": 18.38, "O": 42.9, "Zr": 14.33}, "how_its_cells_were_made": "The learned potential PET-MAD-S 1.6 cooled 6 melts of about 99 atoms (starting temperature 4300 to 4500 K) at 95 to 99 K/ps, with its pressure corrected to DFT's, to 45% of their starting temperature, and then to 300 K in a few ps. VASP, in r²SCAN+rVV10 without spin, then relaxed each glass's atoms and volume at 0 K. Springs kept the hot anions from pairing. So fast a quench leaves more disorder than a real glass has, and the composition may really crystallise or unmix.", "cell": "Number 5 of 6. One cell's values scatter about the glass's.", "atoms_in_the_cell": {"Hf": 11, "La": 14, "N": 18, "O": 44, "Zr": 14}, "structure": {"method": "A learned potential's quench, last relaxed in r²SCAN+rVV10 by our DFT code.", "cubic_cell_side_angstrom": 11.498, "positions_angstrom": {"Hf": [[9.53, 10.39, 3.22], [9.07, 2.35, 9.67], [6.6, 4.05, 7.9], [5.55, 1.08, 2.71], [10.68, 9.39, 10.28], [3.59, 7.9, 5.32], [1.58, 7.33, 10.23], [4.02, 7.01, 1.05], [10.99, 8.14, 7.33], [1.47, 1.02, 10.17], [11.22, 6.47, 0.81]], "La": [[8.77, 2.33, 3.66], [4.59, 4.15, 4.26], [10.87, 0.67, 6.53], [9.1, 5.95, 9.34], [2.97, 2.87, 1.23], [1.5, 10.26, 1.25], [2.6, 9.9, 7.87], [9.84, 4.85, 6.17], [7.29, 8.47, 5.9], [7.97, 10.55, 8.79], [6.76, 3.64, 0.38], [5.15, 7.37, 9.18], [5.22, 1.07, 9.42], [9.22, 6.79, 3.44]], "N": [[9.52, 8.63, 8.61], [5.96, 7.86, 1.26], [0.2, 8.31, 0.16], [3.38, 8.23, 10.71], [7.51, 1.01, 10.32], [3.21, 11.42, 10.62], [2.15, 7.8, 3.78], [11.35, 5.58, 10.53], [8.73, 9.79, 11.26], [5.96, 10.93, 1.36], [9.67, 0.28, 1.74], [2.39, 3.81, 3.35], [0.79, 8.65, 8.98], [1.15, 10.83, 3.43], [7.58, 3.9, 9.62], [5.03, 5.2, 8.31], [6.93, 10.47, 6.63], [1.48, 1.48, 5.34]], "O": [[7.31, 7.19, 10.1], [6.53, 2.07, 7.27], [2.24, 5.71, 9.04], [10.7, 8.8, 3.32], [11.27, 5.88, 2.74], [4.81, 2.88, 10.93], [11.47, 9.86, 6.34], [4.04, 2.74, 8.35], [7.26, 1.77, 1.78], [7.84, 9.22, 3.34], [4.0, 5.93, 2.71], [3.76, 9.19, 1.78], [11.06, 2.77, 2.65], [10.38, 2.75, 5.39], [10.1, 3.79, 8.44], [1.89, 6.29, 1.06], [9.66, 7.42, 5.72], [5.09, 3.08, 2.28], [8.52, 4.72, 4.11], [4.09, 1.99, 5.31], [1.51, 0.72, 8.15], [1.57, 3.67, 7.44], [5.74, 9.92, 9.83], [5.05, 11.06, 4.11], [0.69, 5.06, 5.15], [4.53, 5.61, 11.18], [1.61, 7.73, 6.46], [11.31, 6.07, 7.67], [3.37, 5.85, 5.55], [5.4, 8.14, 4.47], [9.14, 6.72, 0.92], [0.12, 11.09, 10.67], [9.17, 2.85, 0.21], [1.25, 1.27, 0.78], [2.79, 9.93, 5.43], [6.63, 1.68, 4.37], [2.08, 3.1, 10.29], [9.42, 0.12, 4.69], [3.49, 0.88, 2.43], [4.15, 0.27, 7.28], [11.17, 2.28, 10.24], [9.49, 0.82, 8.37], [4.31, 8.3, 7.21], [7.82, 5.48, 7.24]], "Zr": [[7.74, 8.07, 0.28], [0.72, 3.08, 4.32], [2.81, 0.2, 4.26], [2.8, 1.93, 6.97], [10.77, 1.8, 0.94], [5.84, 0.6, 5.98], [4.47, 10.0, 11.36], [1.84, 5.9, 3.2], [3.83, 4.32, 9.66], [7.83, 0.09, 0.57], [0.87, 9.17, 4.55], [0.47, 4.07, 9.3], [1.75, 5.69, 6.81], [5.66, 9.32, 2.75]]}}, "density": {"method": "The volume that VASP's r²SCAN+rVV10 gave after the learned potential's quench.", "known_error": "It was 4% from the measured density (root mean square) in 45 oxide glasses and dense films.", "g_per_cm3": 6.71}, "thermal_conductivity": {"method": "Calculated by the harmonic theory of Allen and Feldman, in r²SCAN+rVV10 without spin, by our plane-wave PAW DFT code. That relaxed the cell's atoms again at its volume, to 0.003 eV/Å, and found its force constants by perturbation theory, at 500 eV and Γ. They were interpolated to 4×4×4 wavevectors, with the long-ranged forces of the Born charges. A mode's diffusivity sums its couplings to the others by the heat flux, and we gave that sum's delta function a Gaussian's standard deviation of 0.96 meV, which is four spacings of the lower half of the modes. The modes have Bose–Einstein statistics, and the structure is frozen at every temperature. Anharmonicity, the long free paths of sound waves, any electrons' heat and a film's interfaces are left out.", "known_error": "It usually reads low, and it failed its check on films. For about 55 bulk oxide glasses at room temperature, it gave a median 0.8 of the measured value, and 0.65 to 1.1 for eight in ten. About a quarter of those were measured as diffusivities, which we multiplied by our own heat capacities. For 19 oxide and nitride films the median was 0.8 too, but that range was 0.5 to 1.6, and it predicted the changes between one laboratory's films no better than assuming none. In–Zn and In–Ga–Zn oxides read 0.45 to 0.75, and no oxide of Hf or Zr could be checked. Other temperatures are nearly unchecked, and the cold values can be much lower still, as Si₃N₄'s was at 100 K.", "at_300_k_w_per_m_k": 0.711, "along_x_y_and_z_at_300_k_w_per_m_k": [0.704, 0.72, 0.71], "by_temperature_w_per_m_k": {"100 K": 0.377, "150 K": 0.507, "200 K": 0.6, "250 K": 0.666, "300 K": 0.711, "400 K": 0.767, "500 K": 0.798, "600 K": 0.816}}, "dielectric_response": {"method": "Perturbation theory in r²SCAN+rVV10 by our DFT code, on a shifted 2×2×2 mesh, with the ions' part from the harmonic modes at Γ. One soft mode can dominate that part in a cell.", "known_error": "These weren't themselves checked against measurements. In 356 oxide cells both constants were a median 2% above those of a method in VASP, whose static constant erred by about 25% against measured oxides. That one was 1.6 to 1.8 times too high for five of nine films with much La or Zr, and only 0.4 to 0.6 of the four highest measured constants, those of Nb₂O₅, SrTa₂O₆, LaLuO₃ and a bismuth borate.", "electronic_dielectric_constant": 5.1, "static_dielectric_constant": 23.0, "mean_born_charges_e": {"Hf": 4.54, "La": 4.2, "N": -3.23, "O": -2.67, "Zr": 4.78}}, "run_times": ["r²SCAN+rVV10 relaxation, perturbation theory with a field and Allen–Feldman sums in our DFT code (101 atoms): 798 s on 16 vCPUs (AMD EPYC)."]}